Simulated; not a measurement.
{"title": "Infrared bands before and after a step. Surface group's replacement, on hydroxylated monoclinic HfO₂(-111), with 2.3 terminal OH and 2.3 bridging OH per nm²: EtSH replaces a surface OH with SEt, releasing H₂O", "sort": "surface group's replacement", "process": "Steps of this sort occur in a surface's treatment before or during atomic layer deposition. These molecules and this surface are one of many combinations that were calculated for comparison, and need not be a working process.", "equation": "OH* + EtSH → SEt* + H₂O", "notation": "A star marks what is bound to the surface.", "surface": "hydroxylated monoclinic HfO₂(-111), with 2.3 terminal OH and 2.3 bridging OH per nm²", "molecules": ["EtSH, ethanethiol", "H₂O, water"], "series": [{"series": "on several surfaces: EtSH replaces a surface OH with SEt, releasing H₂O", "what_changes": "the surface", "here": "hydroxylated monoclinic HfO₂(-111), with 2.3 terminal OH and 2.3 bridging OH per nm²"}, {"series": "on hydroxylated monoclinic HfO₂(-111), with 2.3 terminal OH and 2.3 bridging OH per nm²: HY replaces a surface OH with Y, releasing H₂O", "what_changes": "the molecule HY", "here": "EtSH"}], "method": {"structures": "The slab was cut from the bulk crystal, with 3 trilayers, of which the lowest is held. Water was split on it, at places that were sought with the learned potential PET-MAD and ranked in r²SCAN+rVV10. Its back has the same ending, which is held too. The cell has r²SCAN+rVV10's own lattice constants. A terminal OH can lean over to bridge two Hf at almost no change of energy, so an adsorbate can move it. On the like face of ZrO₂ every OH is bridging. A learned potential (or in a few steps a rule) proposed the step's product, and r²SCAN+rVV10 in our DFT code relaxed it and the surface before the step. Lower forms may exist. The periodic cell is 11.87 by 12.09 Å at 114°, with about 10 Å of vacuum along z. For this record each method relaxed all but the 45 held atoms again, in that same cell, by our quasi-Newton optimiser on VASP's forces, to 0.015 eV/Å unless a doubt says otherwise.", "dft": "Plane-wave PAW DFT in VASP 6.6.1, with a cutoff of 520 eV, the Γ point alone, Gaussian smearing of 0.01 eV, a dipole correction, and no spin unless a note says so. A value is r²SCAN+rVV10's unless it names another method.", "vibrations": "Each method's force constants are from central differences of its forces, at ±0.03 Å, or ±0.015 Å for an H on C, N, O, F or another H. Only the atoms whose positions are listed move: the added and the reacting groups, some other groups whose bond to H the step stretches, shortens or turns, and some of the atoms that hold them. The others are held in place, and atoms that a translation of the slab relates share their constants.", "bands": "A band gathers nearby modes with one assignment, and gives their summed intensity and their mean wavenumber, weighted by the intensities of r²SCAN+rVV10's modes. Another method's modes, and those with every moving H replaced by D, are matched by overlap, and left out where that is poor. Modes under 300 cm⁻¹ aren't given, nor the slab's own, nor most that are dark because like groups move out of phase. A band's coupling is the kinetic energy that the held neighbours would have as free masses, as a share of its own. It's stated from 4%, where the band is less sure, and the band is left out from 8%, or from 30% for a ligand's own motion. Some that are given still lie among the slab's own phonons, and would mix with them.", "assignments": "Our code makes the assignments, by each bond's share of the potential energy and the bends' kinetic energies. Shares are rough for bends, and for bonds in a ring or a bridge, so a name with a share under half is unsure too. “On” lists a group's bonded neighbours, and a dash says nothing of a bond's order. Symmetric and antisymmetric compare a bridge's bonds to like atoms, and otherwise the like bonds of the atom that is named first. A skeletal bend changes the directions of the named atom's bonds to heavy atoms. Its share is scaled down above 1100 cm⁻¹, where such motion is mostly recoil. A group is called hydrogen-bonded if its H points towards a C, N, O or F within 2.2 Å, and weakly so within 2.6 Å. Those limits are 2.3 and 2.9 Å for a heavier chalcogen or halogen, and 1.8 and 2.05 Å for a hydride. A force constant is the Cartesian one between the bond's two atoms, along the bond, and not a valence one.", "intensities": "An intensity is the usual double-harmonic one, per mole of cells, for only the named directions of the field. The normal one is from the slope of the whole cell's dipole, so it includes the slab's screening, and is that for a field in the vacuum. That slope is found from the forces in fields of ±0.1 V/Å in PBEsol, and otherwise from the displacements. The in-plane one sums both directions, from PBEsol's Born charges by perturbation theory, with no dipole correction. These are rough on so few k-points, and what their sum misses zero by is taken off the slab's own heavy atoms. ", "anharmonicity": "“With anharmonicity” is an estimate for stretches of H, which takes each bond as a Morse oscillator whose exponent is from DFT's forces at ±0.06 Å, with one exponent for all of a carbon's H. It's rough for hydrogen-bonded groups."}, "known_errors": ["Against 27 measured bands of groups on oxides and nitrides, mostly as powders or films, r²SCAN+rVV10's wavenumbers (with anharmonicity for stretches of H, and otherwise harmonic) are a median 1.5% off, or 27 cm⁻¹, with 11 too high. 25 are within 6%, and the worst is 9% off. Of 24 differences of 20 cm⁻¹ or more between like bands, 19 have the right sign, and their median error is 60%. 2 more measured bands couldn't be matched with a calculated one. 1 hadn't finished, and couldn't turn the verdict. That missed our marks, which were a median of 2.5%, nine in ten within 6%, four signs in five, and differences to 50%.", "Intensities weren't checked on surfaces. In 21 measured bands of 8 small gases, r²SCAN+rVV10's are a median 18% off, and lie between 0.7 and 1.6 times the measured ones, which are themselves unsure by 10 to 20%.", "On 10 structures, letting one more shell of atoms move moved the bands above 1200 cm⁻¹ by a median of under 0.1% (at most 0.9%), and moved or split the lower ones by a median 0.7% (at most 7.4%). The former's intensities of over 10 km/mol changed by a median of under 1% (at most 87%).", "On 10 structures, a cutoff of 800 eV with finer grids (or on a metal a finer k-mesh and semicore shells) moved the bands above 1200 cm⁻¹ by a median 0.4% (at most 0.9%), and moved or split the lower ones by a median 0.2% (at most 2.1%). The former's intensities of over 10 km/mol changed by a median 3% (at most 25%).", "Wavenumbers are unscaled, and are for this one structure at rest, with its periodic images moving in phase. Overtones, Fermi resonances, line widths, temperature, other conformers and sites, and coupling to groups that are held are all left out."], "before_the_step": {"moving_atoms": "HfH₃O₃", "modes_given": "10 of 21", "bands": [{"assignment": "O–H stretch of OH on Hf", "at": "O121", "modes": 1, "harmonic_per_cm": {"r²SCAN+rVV10": 3809, "rev-vdW-DF2": 3684, "PBEsol": 3704}, "with_anharmonicity_per_cm": 3623, "harmonic_with_D_per_cm": 2772, "bond_Å": {"r²SCAN+rVV10": 0.961, "rev-vdW-DF2": 0.972, "PBEsol": 0.972}, "force_constant_eV_per_Å2": 49.7}, {"assignment": "O–H stretch of hydrogen-bonded OH on two Hf", "at": "O115 O116", "modes": 2, "harmonic_per_cm": {"r²SCAN+rVV10": 3110, "rev-vdW-DF2": 2947, "PBEsol": 2684}, "with_anharmonicity_per_cm": 2811, "harmonic_with_D_per_cm": 2269, "bond_Å": {"r²SCAN+rVV10": 0.997, "rev-vdW-DF2": 1.012, "PBEsol": 1.03}, "force_constant_eV_per_Å2": 34.0, "hydrogen_bond": "1.73 Å from H to O"}, {"assignment": "bend of OH on two Hf", "at": "O115 O116", "modes": 2, "harmonic_per_cm": {"r²SCAN+rVV10": 1084, "rev-vdW-DF2": 1075, "PBEsol": 1139}, "range_per_cm": [1080, 1088], "harmonic_with_D_per_cm": 786, "normal_intensity_km_per_mol": {"r²SCAN+rVV10": 2.0, "rev-vdW-DF2": 1.4, "PBEsol": 0.7}}, {"assignment": "bend of OH on two Hf", "at": "O115 O116", "modes": 2, "harmonic_per_cm": {"r²SCAN+rVV10": 936, "rev-vdW-DF2": 939, "PBEsol": 1015}, "range_per_cm": [923, 943], "harmonic_with_D_per_cm": 679}, {"assignment": "bend of OH on Hf", "at": "O121", "modes": 1, "harmonic_per_cm": {"r²SCAN+rVV10": 690, "rev-vdW-DF2": 679, "PBEsol": 685}, "normal_intensity_km_per_mol": {"r²SCAN+rVV10": 26, "rev-vdW-DF2": 23, "PBEsol": 18}, "in_plane_intensity_km_per_mol": {"PBEsol": 85}}, {"assignment": "Hf–O stretch of OH on Hf", "at": "O121", "share_percent": 77, "mixed_with": "torsion of OH on Hf (17%)", "modes": 1, "harmonic_per_cm": {"r²SCAN+rVV10": 536, "PBEsol": 508}, "normal_intensity_km_per_mol": {"r²SCAN+rVV10": 3.7, "PBEsol": 31}, "bond_Å": {"r²SCAN+rVV10": 2.037, "rev-vdW-DF2": 2.05, "PBEsol": 2.049}, "force_constant_eV_per_Å2": 12.6}, {"assignment": "torsion of OH on Hf", "at": "O121", "share_percent": 64, "mixed_with": "Hf–O stretch of OH on Hf (21%)", "modes": 1, "harmonic_per_cm": {"r²SCAN+rVV10": 534, "PBEsol": 537}, "normal_intensity_km_per_mol": {"r²SCAN+rVV10": 62, "PBEsol": 41}, "in_plane_intensity_km_per_mol": {"PBEsol": 41}}], "strongest_left_out_for_their_coupling": ["antisymmetric Hf–O stretch of OH on two Hf", "symmetric Hf–O stretch of OH on two Hf"], "agreement": "rev-vdW-DF2's wavenumbers lie a mean 2.1% below r²SCAN+rVV10's, and it agrees on the order of 1 of 1 pair of bands 20 to 200 cm⁻¹ apart. PBEsol's wavenumbers lie a mean 1.2% below r²SCAN+rVV10's, and it agrees on the order of 3 of 3 pairs of bands 20 to 200 cm⁻¹ apart.", "positions_Å": "Hf97 -3.62 9.28 13.55; O115 -5.19 6.40 14.84; O116 1.07 10.07 14.84; H118 -4.68 7.15 15.24; H119 1.59 10.83 15.24; O121 -3.91 8.69 15.47; H124 -3.13 8.65 16.02"}, "after_the_step": {"moving_atoms": "Hf₂C₂H₇SO₂", "modes_given": "22 of 42", "bands": [{"assignment": "O–H stretch of OH on two Hf", "at": "O115", "modes": 1, "harmonic_per_cm": {"r²SCAN+rVV10": 3782, "rev-vdW-DF2": 3656, "PBEsol": 3678}, "with_anharmonicity_per_cm": 3595, "harmonic_with_D_per_cm": 2753, "bond_Å": {"r²SCAN+rVV10": 0.963, "rev-vdW-DF2": 0.973, "PBEsol": 0.974}, "force_constant_eV_per_Å2": 48.9}, {"assignment": "O–H stretch of hydrogen-bonded OH on two Hf", "at": "O116", "modes": 1, "harmonic_per_cm": {"r²SCAN+rVV10": 3254, "rev-vdW-DF2": 3076, "PBEsol": 2829}, "with_anharmonicity_per_cm": 2984, "harmonic_with_D_per_cm": 2372, "bond_Å": {"r²SCAN+rVV10": 0.99, "rev-vdW-DF2": 1.005, "PBEsol": 1.021}, "force_constant_eV_per_Å2": 36.9, "hydrogen_bond": "1.81 Å from H to O"}, {"assignment": "antisymmetric C–H stretch of CH₂ on C and S", "at": "C128", "share_percent": 75, "mixed_with": "antisymmetric C–H stretch of CH₃ on C (25%)", "modes": 1, "harmonic_per_cm": {"r²SCAN+rVV10": 3108, "rev-vdW-DF2": 3024, "PBEsol": 3033}, "with_anharmonicity_per_cm": 2979, "harmonic_with_D_per_cm": 2303, "normal_intensity_km_per_mol": {"r²SCAN+rVV10": 3.9, "rev-vdW-DF2": 2.3, "PBEsol": 2.0}, "in_plane_intensity_km_per_mol": {"PBEsol": 6.0}, "bond_Å": {"r²SCAN+rVV10": 1.092, "rev-vdW-DF2": 1.1, "PBEsol": 1.103}, "force_constant_eV_per_Å2": 30.4}, {"assignment": "antisymmetric C–H stretch of CH₃ on C", "at": "C127", "modes": 2, "harmonic_per_cm": {"r²SCAN+rVV10": 3082, "rev-vdW-DF2": 2995, "PBEsol": 3011}, "range_per_cm": [3080, 3085], "with_anharmonicity_per_cm": 2953, "harmonic_with_D_per_cm": 2281, "normal_intensity_km_per_mol": {"r²SCAN+rVV10": 22, "rev-vdW-DF2": 26, "PBEsol": 19}, "in_plane_intensity_km_per_mol": {"PBEsol": 20}, "bond_Å": {"r²SCAN+rVV10": 1.094, "rev-vdW-DF2": 1.103, "PBEsol": 1.104}, "force_constant_eV_per_Å2": 29.5}, {"assignment": "symmetric C–H stretch of CH₂ on C and S", "at": "C128", "modes": 1, "harmonic_per_cm": {"r²SCAN+rVV10": 3041, "rev-vdW-DF2": 2957, "PBEsol": 2967}, "with_anharmonicity_per_cm": 2912, "harmonic_with_D_per_cm": 2212, "normal_intensity_km_per_mol": {"r²SCAN+rVV10": 4.0, "rev-vdW-DF2": 2.8, "PBEsol": 2.8}, "in_plane_intensity_km_per_mol": {"PBEsol": 3.5}, "bond_Å": {"r²SCAN+rVV10": 1.093, "rev-vdW-DF2": 1.101, "PBEsol": 1.103}, "force_constant_eV_per_Å2": 30.1}, {"assignment": "symmetric C–H stretch of CH₃ on C", "at": "C127", "modes": 1, "harmonic_per_cm": {"r²SCAN+rVV10": 3008, "rev-vdW-DF2": 2929, "PBEsol": 2936}, "with_anharmonicity_per_cm": 2879, "harmonic_with_D_per_cm": 2160, "normal_intensity_km_per_mol": {"r²SCAN+rVV10": 1.7, "rev-vdW-DF2": 1.3, "PBEsol": 0.7}, "in_plane_intensity_km_per_mol": {"PBEsol": 44}, "bond_Å": {"r²SCAN+rVV10": 1.094, "rev-vdW-DF2": 1.103, "PBEsol": 1.104}, "force_constant_eV_per_Å2": 29.5}, {"assignment": "antisymmetric deformation of CH₃ on C", "at": "C127", "modes": 2, "harmonic_per_cm": {"r²SCAN+rVV10": 1473, "rev-vdW-DF2": 1427, "PBEsol": 1404}, "range_per_cm": [1469, 1476], "by_field_per_cm": {"normal": 1469, "in_plane": 1475}, "harmonic_with_D_per_cm": 1065, "normal_intensity_km_per_mol": {"r²SCAN+rVV10": 5.8, "rev-vdW-DF2": 5.6, "PBEsol": 6.7}, "in_plane_intensity_km_per_mol": {"PBEsol": 7.8}}, {"assignment": "scissor of CH₂ on C and S", "at": "C128", "modes": 1, "harmonic_per_cm": {"r²SCAN+rVV10": 1465, "rev-vdW-DF2": 1420, "PBEsol": 1397}, "normal_intensity_km_per_mol": {"r²SCAN+rVV10": 0.0, "rev-vdW-DF2": 0.0, "PBEsol": 0.0}, "in_plane_intensity_km_per_mol": {"PBEsol": 9.2}}, {"assignment": "umbrella of CH₃ on C", "at": "C127", "modes": 1, "harmonic_per_cm": {"r²SCAN+rVV10": 1371, "rev-vdW-DF2": 1338, "PBEsol": 1316}, "normal_intensity_km_per_mol": {"r²SCAN+rVV10": 0.1, "rev-vdW-DF2": 0.1, "PBEsol": 0.0}, "in_plane_intensity_km_per_mol": {"PBEsol": 4.6}}, {"assignment": "wag of CH₂ on C and S", "at": "C128", "share_percent": 62, "mixed_with": "rock of CH₃ on C (17%)", "modes": 1, "harmonic_per_cm": {"r²SCAN+rVV10": 1279, "rev-vdW-DF2": 1237, "PBEsol": 1219}, "normal_intensity_km_per_mol": {"r²SCAN+rVV10": 4.8, "rev-vdW-DF2": 4.7, "PBEsol": 4.2}, "in_plane_intensity_km_per_mol": {"PBEsol": 21}}, {"assignment": "twist of CH₂ on C and S", "at": "C128", "share_percent": 34, "mixed_with": "rock of CH₃ on C (34%); wag of CH₂ on C and S (23%)", "modes": 1, "harmonic_per_cm": {"r²SCAN+rVV10": 1259, "rev-vdW-DF2": 1218, "PBEsol": 1200}, "harmonic_with_D_per_cm": 977, "normal_intensity_km_per_mol": {"r²SCAN+rVV10": 1.0, "rev-vdW-DF2": 0.8, "PBEsol": 0.8}, "in_plane_intensity_km_per_mol": {"PBEsol": 4.0}}, {"assignment": "C–C stretch of CH₃ on C", "at": "C127", "share_percent": 49, "mixed_with": "rock of CH₃ on C (28%); skeletal bend at S on C and two Hf (18%)", "modes": 1, "harmonic_per_cm": {"r²SCAN+rVV10": 1064, "rev-vdW-DF2": 1036, "PBEsol": 1048}, "harmonic_with_D_per_cm": 899, "normal_intensity_km_per_mol": {"r²SCAN+rVV10": 0.6, "rev-vdW-DF2": 0.4, "PBEsol": 0.3}, "in_plane_intensity_km_per_mol": {"PBEsol": 1.2}, "bond_Å": {"r²SCAN+rVV10": 1.519, "rev-vdW-DF2": 1.523, "PBEsol": 1.515}, "force_constant_eV_per_Å2": 18.8}, {"assignment": "bend of OH on two Hf", "at": "O116", "modes": 1, "harmonic_per_cm": {"r²SCAN+rVV10": 1046, "rev-vdW-DF2": 1042, "PBEsol": 1104}, "harmonic_with_D_per_cm": 760, "normal_intensity_km_per_mol": {"r²SCAN+rVV10": 1.3, "rev-vdW-DF2": 1.0, "PBEsol": 0.6}}, {"assignment": "rock of CH₃ on C", "at": "C127", "share_percent": 40, "mixed_with": "twist of CH₂ on C and S (38%); rock of CH₂ on C and S (18%)", "modes": 1, "harmonic_per_cm": {"r²SCAN+rVV10": 1044, "rev-vdW-DF2": 1006, "PBEsol": 993}, "harmonic_with_D_per_cm": 790, "normal_intensity_km_per_mol": {"r²SCAN+rVV10": 0.4, "rev-vdW-DF2": 0.4, "PBEsol": 0.4}, "in_plane_intensity_km_per_mol": {"PBEsol": 0.4}}, {"assignment": "C–C stretch of CH₃ on C", "at": "C127", "share_percent": 42, "mixed_with": "rock of CH₃ on C (39%)", "modes": 1, "harmonic_per_cm": {"r²SCAN+rVV10": 986, "rev-vdW-DF2": 958, "PBEsol": 955}, "normal_intensity_km_per_mol": {"r²SCAN+rVV10": 0.6, "rev-vdW-DF2": 0.6, "PBEsol": 0.5}, "in_plane_intensity_km_per_mol": {"PBEsol": 9.4}, "bond_Å": {"r²SCAN+rVV10": 1.519, "rev-vdW-DF2": 1.523, "PBEsol": 1.515}, "force_constant_eV_per_Å2": 18.8}, {"assignment": "bend of OH on two Hf", "at": "O116", "modes": 1, "harmonic_per_cm": {"r²SCAN+rVV10": 845, "rev-vdW-DF2": 856, "PBEsol": 945}, "harmonic_with_D_per_cm": 613}, {"assignment": "bend of OH on two Hf", "at": "O115", "modes": 1, "harmonic_per_cm": {"r²SCAN+rVV10": 789, "rev-vdW-DF2": 771, "PBEsol": 772}, "harmonic_with_D_per_cm": 586}, {"assignment": "rock of CH₂ on C and S", "at": "C128", "share_percent": 64, "mixed_with": "rock of CH₃ on C (33%)", "modes": 1, "harmonic_per_cm": {"r²SCAN+rVV10": 767, "rev-vdW-DF2": 743, "PBEsol": 733}, "harmonic_with_D_per_cm": 569}, {"assignment": "S–C stretch of CH₂ on C and S", "at": "C128", "modes": 1, "harmonic_per_cm": {"r²SCAN+rVV10": 664, "rev-vdW-DF2": 642, "PBEsol": 659}, "harmonic_with_D_per_cm": 616, "normal_intensity_km_per_mol": {"r²SCAN+rVV10": 0.1, "rev-vdW-DF2": 0.0, "PBEsol": 0.0}, "in_plane_intensity_km_per_mol": {"PBEsol": 2.0}, "bond_Å": {"r²SCAN+rVV10": 1.828, "rev-vdW-DF2": 1.839, "PBEsol": 1.826}, "force_constant_eV_per_Å2": 11.3}, {"assignment": "skeletal bend at S on C and two Hf", "at": "S129", "share_percent": 34, "mixed_with": "skeletal bend at Hf on six O and S (29%); skeletal bend at CH₂ on C and S (16%)", "modes": 1, "harmonic_per_cm": {"r²SCAN+rVV10": 375, "rev-vdW-DF2": 361, "PBEsol": 361}, "harmonic_with_D_per_cm": 345, "normal_intensity_km_per_mol": {"r²SCAN+rVV10": 0.5, "rev-vdW-DF2": 0.4, "PBEsol": 0.6}}], "strongest_left_out_for_their_coupling": ["antisymmetric Hf–O stretch of OH on two Hf", "bend of OH on two Hf", "Hf–O stretch of OH on two Hf", "symmetric Hf–O stretch of OH on two Hf"], "agreement": "rev-vdW-DF2's wavenumbers lie a mean 2.8% below r²SCAN+rVV10's, and it agrees on the order of 29 of 29 pairs of bands 20 to 200 cm⁻¹ apart. PBEsol's wavenumbers lie a mean 2.6% below r²SCAN+rVV10's, and it agrees on the order of 27 of 29 pairs of bands 20 to 200 cm⁻¹ apart.", "positions_Å": "Hf97 -3.55 9.37 13.47; Hf107 -0.67 10.86 13.93; O115 -5.21 6.28 14.88; O116 1.08 10.06 14.87; H118 -4.69 6.86 15.44; H119 1.60 10.80 15.29; C127 -4.93 11.18 16.93; C128 -3.43 11.40 16.82; S129 -2.58 10.14 15.80; H130 -5.35 11.85 17.68; H131 -5.41 11.43 15.98; H132 -5.16 10.15 17.20; H133 -3.20 12.39 16.42; H134 -2.96 11.32 17.81"}, "difference_spectrum": {"about": "r²SCAN+rVV10's harmonic spectrum of the moving groups alone, after the step less before, for a field along the normal, with Gaussian lines 20 cm⁻¹ wide at half height. These are its largest peaks above 1150 cm⁻¹ that come from the bands given, each as the km/mol of one line of the same height. A band that only shifts makes a loss beside a gain, though one of the two can be too low or too weak to be listed. Gases aren't included. Nor are any groups that were held, whose intensities can change by as much or more, as an adsorbate screens or turns them.", "peaks": [{"per_cm": 3809, "mostly": "O–H stretch of OH on Hf"}, {"per_cm": 3782, "mostly": "O–H stretch of OH on two Hf"}, {"per_cm": 3254, "mostly": "O–H stretch of hydrogen-bonded OH on two Hf"}, {"per_cm": 3111, "mostly": "O–H stretch of hydrogen-bonded OH on two Hf"}, {"per_cm": 3081, "mostly": "antisymmetric C–H stretch of CH₃ on C"}, {"per_cm": 3041, "mostly": "symmetric C–H stretch of CH₂ on C and S"}, {"per_cm": 3008, "gain": 1.7, "mostly": "symmetric C–H stretch of CH₃ on C"}, {"per_cm": 1469, "gain": 5.7, "mostly": "antisymmetric deformation of CH₃ on C"}, {"per_cm": 1279, "gain": 4.9, "mostly": "wag of CH₂ on C and S"}], "held_groups": "By PBEsol's forces in fields of ±0.1 V/Å, and with each bond as a local mode, the held bonds' stretches' summed normal intensity goes from 62 to 40 km/mol for 3 O–H."}, "run_times": ["r²SCAN+rVV10 relaxation in VASP, after a rough warm-up in PBEsol, 4 runs (126 to 132 atoms): 1,489 to 7,788 s each on 32 vCPUs (AMD EPYC).", "r²SCAN+rVV10 force constants and dipole derivatives by finite differences in VASP, after a rough warm-up in PBEsol, 7 runs (126 to 132 atoms): 2,811 to 14,283 s each on 32 vCPUs (AMD EPYC).", "rev-vdW-DF2 relaxation in VASP, after a rough warm-up in PBEsol, 4 runs (126 to 132 atoms): 1,065 to 12,094 s each on 16 vCPUs (AMD EPYC).", "rev-vdW-DF2 force constants and dipole derivatives by finite differences in VASP, after a rough warm-up in PBEsol, 5 runs (126 to 132 atoms): 2,540 to 14,009 s each on 16 vCPUs (AMD EPYC).", "PBEsol relaxation in VASP, after a rough warm-up in PBEsol, 4 runs (126 to 132 atoms): 866 to 9,902 s each on 16 vCPUs (AMD EPYC, Intel Xeon).", "PBEsol force constants and dipole derivatives by finite differences in VASP, after a rough warm-up in PBEsol, 5 runs (126 to 132 atoms): 1,707 to 7,345 s each on 16 vCPUs (AMD EPYC).", "PBEsol Born charges by perturbation theory in VASP, after a rough warm-up in PBEsol, 2 runs (126 to 132 atoms): 8,614 to 9,593 s each on 16 vCPUs (AMD EPYC).", "PBEsol forces in two fields along the normal in VASP, after a rough warm-up in PBEsol, 2 runs (126 to 132 atoms): 695 to 877 s each on 16 vCPUs (AMD EPYC, Intel Xeon)."]}